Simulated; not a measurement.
{"series": "Core levels after a step on bare Mo(110): SiH₄ loses one H after another, the first as it arrives from the gas", "what_changes": "the number of ligands already lost", "about": "These values are gathered from the members' own records, and the series may have further members that aren't given here. A pair of members is compared in the methods that have both. The methods disagree on it if two put it in opposite orders, each by more than any stated margin, and it's otherwise too close to tell if one is within that margin. Signs are counted likewise. A percentage is null where the mean size is within the margin. Agreement between methods doesn't show that they're right.", "quantities": [{"quantity": "Si 2p3/2 binding energy from the Fermi level, in eV", "methods_and_checks": ["Plane-wave PAW DFT in VASP 6.6.1, as the difference of total energies with and without a core hole, corrected on a surface for the hole's periodic images. Each functional takes the same structure, which r²SCAN+rVV10 in our DFT code relaxed, mostly from a learned potential's proposal. Each element's binding energies are tied to one measured line, so the functionals' agreement on their size shows little, and it's their changes between members that test them. The runs have a frozen core, and on our test molecules r²SCAN's 2p shifts of Al, Si, P and S were on average 6 to 7% larger than all-electron PySCF's, by up to 0.6 eV, and some metals' were off by as large a share or more. A small shift whose initial- and final-state parts nearly cancel can be off by a larger one. A member with unlike atoms of an element gives the sort that its note names. Unless the quantity names an element, that atom can be of another element from one member to the next, as the one that binds comes first. Outside metals each face has its own zero, its vacuum level, so a change of binding energy between faces includes that of their potentials, and spectra wouldn't show it as it stands. Members can differ in their site and coverage, and their own records have the known errors."], "members": [{"member": "0", "note": "2p3/2 of Si in SiH3, bonded to 3 H, and to 3 Mo of the surface; its sort is unchecked against measurements", "r²SCAN": 99.69, "RPBE": 99.74, "PBEsol": 99.78}, {"member": "1", "note": "2p3/2 of Si in SiH2, bonded to 2 H, and to 4 Mo of the surface; its sort is unchecked against measurements", "r²SCAN": 99.11, "RPBE": 99.2, "PBEsol": 99.29}, {"member": "2", "note": "2p3/2 of Si in SiH, bonded to H, and to 4 Mo of the surface; its sort is unchecked against measurements", "r²SCAN": 98.56, "RPBE": 98.67, "PBEsol": 98.79}], "agreement": {"margin": 0.1, "all methods": {"on_each_member's_sign": {"agree": 3, "disagree": 0}, "on_each_pair's_order": {"agree": 3, "disagree": 0}}, "RPBE against r²SCAN": {"on_each_member's_sign": {"agree": 3, "disagree": 0}, "on_each_pair's_order": {"agree": 3, "disagree": 0}, "mean_difference": 0.0833, "mean_absolute_difference_as_percent_of_the_mean_size": 0.1, "mean_absolute_difference_in_changes_between_members_as_percent_of_their_mean_size": 5.3}, "PBEsol against r²SCAN": {"on_each_member's_sign": {"agree": 3, "disagree": 0}, "on_each_pair's_order": {"agree": 3, "disagree": 0}, "mean_difference": 0.167, "mean_absolute_difference_as_percent_of_the_mean_size": 0.2, "mean_absolute_difference_in_changes_between_members_as_percent_of_their_mean_size": 12.4}}}, {"quantity": "shift from the substrate's own line, of a surface atom that the species has changed, in eV", "methods_and_checks": ["Plane-wave PAW DFT in VASP 6.6.1, as the difference of total energies with and without a core hole, corrected on a surface for the hole's periodic images. Each functional takes the same structure, which r²SCAN+rVV10 in our DFT code relaxed, mostly from a learned potential's proposal. Each element's binding energies are tied to one measured line, so the functionals' agreement on their size shows little, and it's their changes between members that test them. The runs have a frozen core, and on our test molecules r²SCAN's 2p shifts of Al, Si, P and S were on average 6 to 7% larger than all-electron PySCF's, by up to 0.6 eV, and some metals' were off by as large a share or more. A small shift whose initial- and final-state parts nearly cancel can be off by a larger one. A member with unlike atoms of an element gives the sort that its note names. Unless the quantity names an element, that atom can be of another element from one member to the next, as the one that binds comes first. Outside metals each face has its own zero, its vacuum level, so a change of binding energy between faces includes that of their potentials, and spectra wouldn't show it as it stands. Members can differ in their site and coverage, and their own records have the known errors."], "members": [{"member": "0", "note": "3d5/2 of surface Mo bonded to H and 10 Mo, and to Si of the species; its sort is unchecked against measurements", "r²SCAN": -0.24, "RPBE": -0.24, "PBEsol": -0.26}, {"member": "1", "note": "3d5/2 of surface Mo bonded to H and 10 Mo, and to Si of the species; its sort is unchecked against measurements", "r²SCAN": -0.18, "RPBE": -0.19, "PBEsol": -0.21}, {"member": "2", "note": "3d5/2 of surface Mo bonded to H and 10 Mo, and to Si of the species; its sort is unchecked against measurements", "r²SCAN": -0.2, "RPBE": -0.22, "PBEsol": -0.23}], "agreement": {"margin": 0.1, "all methods": {"on_each_member's_sign": {"agree": 3, "disagree": 0}, "on_each_pair's_order": {"agree": 0, "disagree": 0, "too_close_to_tell": 3}}, "RPBE against r²SCAN": {"on_each_member's_sign": {"agree": 3, "disagree": 0}, "on_each_pair's_order": {"agree": 0, "disagree": 0, "too_close_to_tell": 3}, "mean_difference": -0.01, "mean_absolute_difference_as_percent_of_the_mean_size": 4.8, "mean_absolute_difference_in_changes_between_members_as_percent_of_their_mean_size": null}, "PBEsol against r²SCAN": {"on_each_member's_sign": {"agree": 3, "disagree": 0}, "on_each_pair's_order": {"agree": 0, "disagree": 0, "too_close_to_tell": 3}, "mean_difference": -0.0267, "mean_absolute_difference_as_percent_of_the_mean_size": 12.9, "mean_absolute_difference_in_changes_between_members_as_percent_of_their_mean_size": null}}}]}